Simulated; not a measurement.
{"formula": "Sc2Se2S", "space_group": "C2/m", "property": "refractive index and optical absorption", "method": {"name": "r²SCAN by independent particles, moved to HSE06's gap, without excitons, local fields, phonons or spin–orbit coupling", "program": "dft", "known_error": "In our tests on 54 crystals with direct gaps over 1.2 eV, it missed the refractive index measured below the gap by 3% on average, while Abbe numbers were about a quarter too high, and absorption near the edge was often only half the measured."}, "notes": ["The onsets share the error of HSE06's gap. In our tests on 150 semiconductors to which it gave 1 to 4 eV, HSE06 missed the measured gap by 0.3 eV on average, and was up to about 1 eV too narrow in ionic ones.", "The remaining notes are on the crystal's structure and ground state.", "The gap in r²SCAN is typically 20 to 30% too narrow, by our tests."], "caution": "Some of these results are doubtful; see the notes after them.", "values": {"refractive_index_at_long_wavelengths": 2.76, "electronic_permittivity": 7.61, "refractive_index_at_589_nm": 3.17, "refractive_index_at_589_nm_by_polarisation": {"at 10° from c": 3.08, "at 32° from a": 3.2, "along b": 3.24}, "birefringence_at_long_wavelengths": 0.07, "birefringence_at_589_nm": 0.158, "abbe_number": null, "onset_of_direct_absorption_at_1_per_μm_eV": 2.33, "onset_above_band_gap_eV": 0.62, "onset_of_direct_absorption_at_10_per_μm_eV": 2.66, "direct_absorption_at_589_nm_per_μm": 0.055, "efficiency_of_an_ideal_solar_cell_0.5_μm_thick_by_direct_absorption_percent": 12.0}, "structure": {"cell": {"a": 12.146, "b": 5.434, "c": 7.76, "beta": 112.04}, "sites": [["Sc", "4i", 0.0078, 0, 0.279], ["Sc", "4i", 0.3284, 0, 0.9026], ["Se", "4i", 0.1663, 0, 0.0789], ["Se", "4i", 0.4914, 0, 0.756], ["S", "4i", 0.154, 0, 0.602]], "relaxed_in": "r²SCAN", "starting_structure": "a calculated one from the Alexandria database"}, "ground_state": {"method": "r²SCAN", "program": "dft", "energy_above_hull_meV_per_atom": 68, "magnetic_order": "none"}, "notes_on_the_results": {"notes": ["Every transition is moved up by 0.52 eV, which makes the least direct gap 1.80 eV, as in HSE06. The band gap in HSE06 is 1.71 eV, and without phonons nothing is absorbed between the two.", "The transition across r²SCAN's least direct gap, at Γ, is forbidden or nearly so: its Kane energy 2|p|²/m is under 0.01 eV. The first transition at that point whose mean Kane energy is 1 eV or more lies 0.82 eV higher.", "Direct absorption that is under 1 per μm, but can still matter in a thick piece, begins at the least direct gap of 1.80 eV.", "Some polarisation reaches 1 per μm at 2.24 eV, and at 2.53 eV all of them do, a spread of 0.30 eV. The first polarisation lies along b and the last at 24° from a, 90° apart.", "Up to 9 eV, the mean ε₂, smoothed, has a peak of 12 at 3.6 eV.", "Light of 589 nm lies above the direct gap, so the index there is the real part of a complex one, which we haven't tested and which can change fast with the wavelength. The mean index rises by 0.5514 from 656 to 486 nm, for an Abbe number of 3.9, which doesn't count, since the crystal absorbs at or near those wavelengths.", "Sunlight (AM1.5G) offers 22.2 mA/cm² above the band gap of 1.71 eV, of which a film 500 nm thick on a mirror, with no reflection at its front, absorbs 9.4 by direct transitions. With only the radiative loss of a perfect absorber with that gap, a film's efficiency would be 12.0%.", "Spin–orbit coupling, which is left out, narrows the band gap by 0.07 eV, and may move the onsets by as much.", "The remaining notes are on the crystal's structure and ground state.", "Another structure of this formula, one from Alexandria in space group Immm, lies 33 meV per atom below the crystal."]}, "run_times": {"this_property": ["HSE06 single point with band energies (10 atoms, 60 k-points, bands at 4 k-points): 38 s on 16 vCPUs (AMD EPYC).", "r²SCAN single point with independent-particle optics, 2 runs (10 atoms, 72 k-points): 17 s (1 k-point for the optics, 36 empty bands) and 7.6 min (65 empty bands) on 4 vCPUs (AMD EPYC).", "Together these used 42 vCPU-minutes."]}}